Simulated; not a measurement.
{"formula": "Rb3Zn2PdF9", "space_group": "P-3m1", "property": "magnetic ground state among collinear orders", "method": {"name": "r²SCAN", "program": "dft", "known_error": "On insulators without a U in our tests, it told rightly whether a magnet has a net moment or is an antiferromagnet in 124 of 135, missed measured ordered moments by 0.4 μB on average, and gave an order to 9 of 22 that really have none. Its competing phases and elements may have used any of our builds. Put on one zero, their energies agreed within 0.13 meV per atom in nine of ten, but about one magnetic run in fifty ended in another state."}, "notes": ["The moments are spins alone, and a site's is that within a sphere whose radius is about 0.4 of its atom's shortest bond.", "A label such as F2 counts that element's sites, in the structure's order."], "caution": "Some of these results are doubtful; see the notes after them.", "structure": {"cell": {"a": 5.898, "c": 7.242}, "sites": [["Rb", "1a", 0, 0, 0], ["Rb", "2d", "1/3", "2/3", 0.3362], ["Zn", "2d", "1/3", "2/3", 0.8427], ["Pd", "1b", 0, 0, 0.5], ["F", "3e", 0.5, 0, 0], ["F", "6i", 0.1729, 0.8271, 0.6767]], "relaxed_in": "r²SCAN", "starting_structure": "a calculated one from the Alexandria database"}, "values": {"magnetic_order": "antiferromagnetic", "kind_of_order_is_decided_in_this_method": true, "net_moment_μB_per_formula_unit": 0.0, "site_moments_μB": {"Pd": [1.4, -1.4], "F2": [0.06, -0.06]}, "list_of_orders": [{"order": "the ground state's order (spins opposed in 2/3 of the Pd–Pd pairs at 5.90 Å and none at 7.24 Å)", "energy_meV_per_magnetic_atom": -12.4}, {"order": "spins opposed in 2/3 of the Pd–Pd pairs at 5.90 Å and all at 7.24 Å", "energy_meV_per_magnetic_atom": -12.4}, {"order": "spins opposed in none of the Pd–Pd pairs at 5.90 Å and all at 7.24 Å", "energy_meV_per_magnetic_atom": -0.6}, {"order": "parallel spins", "energy_meV_per_magnetic_atom": 0}]}, "ground_state": {"method": "r²SCAN", "program": "dft", "energy_above_hull_meV_per_atom": 9}, "notes_on_the_results": {"notes": ["By their coarse meshes of k-points, the list's energies can be several meV off.", "Spins are opposed in 2/3 of the Pd–Pd pairs at 5.90 Å and in none at 7.24 Å. The spins form alternating (100) layers, 5.1 Å apart.", "This is the lowest state found from five collinear starts. The list's distances and energies, per Pd, are from rougher runs with fewer k-points, on the structure relaxed from parallel spins. With the full k-points, and relaxed only where that promised a gain, this state lies 12.4 meV per Pd below parallel spins. Relaxing this order promised next to no gain, so its structure is the one to which the parallel start relaxed. The list leaves out the state without moments, which lies at +965.", "By our own fit to the orders' energies, the Pd–Pd pairs at 5.90 Å favour opposed spins, yet this order has 1/3 of them parallel. So a non-collinear order, which this search leaves out, is likely to be lower.", "Without a U, the gap in r²SCAN of a compound with moments on an open d shell can be several times too narrow."]}}